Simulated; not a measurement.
{"formula": "Ti4O7", "space_group": "P1", "property": "orbital make-up of the electronic states", "method": {"name": "r²SCAN+U (U = 1.4 eV on Ti), with Löwdin's projections of the states", "program": "our DFT code", "known_error": "In our tests on eleven compounds of Cr to Ni, VASP's U, which acts on other orbitals than our DFT code's, gave the d states 1 to 9 points more of the valence edge, in one made the lowest empty state another band's, and moved the d states' centre up by up to 0.4 eV and the anion's p down by up to 0.6 in the five where those were compared, while another choice of orbitals often changes a share by 10 to 60% of itself."}, "notes": ["Our DFT code projects the states on free atoms' orbitals, made orthogonal by Löwdin's method, and our own script averages over energy, so counts and shares are approximate.", "A shell's centre is the mean energy of the middle 80% of its filled states, over all its element's atoms, and its marks are the means around their 10% and 90% points. Its count includes its share of the bonds, so a formally empty shell has one too.", "What a shell has below the lowest energy that is counted, as in the 2s bands of N, O and F, is left out, so its count can be short.", "Energies are from the valence-band top, and states are counted down to −12 eV. A shell may have gaps between its marks, so its centre is a mean and needn't be a level. Weight in a distant band can pull a mark far out, and the centre too.", "The U lowers the filled states of the shell that it acts on and raises the empty ones, so these figures depend on its size.", "The shares of the highest filled and the lowest empty state are means over any states that are degenerate with them. Those within 0.3 eV can differ, since a flatter band nearby can outweigh that state.", "The rest of the states lies in shells that aren't named, such as most elements' outer s, or in no orbital, as between the atoms. Most metals' empty p shells aren't projected on, so their neighbours' counts and shares take in part of that weight.", "The remaining notes are on the crystal's structure and ground state.", "r²SCAN+U can choose the wrong magnetic order, or give one to a crystal that really has none.", "A U can give moments to a compound with one d electron that really has none, as it does the metal SrVO₃, and VO₂, whose ions really pair.", "With a U, an order of the d orbitals can distort a crystal far more than it really does."], "caution": "The crystal's structure or ground state is in some doubt; see the notes after the results.", "values": {"filled_shells": {"Ti 3d": {"electrons_per_atom": 2.0, "centre_eV": -4.75, "lower_mark_eV": -7.0, "upper_mark_eV": -0.2}, "O 2p": {"electrons_per_atom": 4.9, "centre_eV": -5.14, "lower_mark_eV": -6.9, "upper_mark_eV": -3.5}}, "shares_within_0.3_eV_of_the_valence_band_top_percent": {"Ti 3d": 88, "O 2p": 11, "the rest": 2}, "shares_within_0.3_eV_of_the_conduction_band_bottom_percent": {"Ti 3d": 91, "O 2p": 7, "the rest": 2}, "shares_of_the_highest_filled_state_percent": {"Ti 3d": 87, "O 2p": 11, "the rest": 2}, "shares_of_the_lowest_empty_state_percent": {"Ti 3d": 92, "O 2p": 6, "the rest": 2}}, "structure": {"cell": {"a": 5.661, "b": 7.13, "c": 12.527, "alpha": 94.59, "beta": 95.23, "gamma": 108.78}, "sites": [["Ti", "1a", 0, 0, 0], ["Ti", "1a", 0.0003, 0.5053, 0.5045], ["Ti", "1a", 0.014, 0.0053, 0.5047], ["Ti", "1a", 0.017, 0.5071, 0.0072], ["Ti", "1a", 0.3769, 0.3905, 0.4007], ["Ti", "1a", 0.3848, 0.8895, 0.9011], ["Ti", "1a", 0.3897, 0.8901, 0.4019], ["Ti", "1a", 0.3955, 0.3942, 0.9036], ["Ti", "1a", 0.475, 0.7848, 0.1389], ["Ti", "1a", 0.4785, 0.2968, 0.6395], ["Ti", "1a", 0.481, 0.7945, 0.6367], ["Ti", "1a", 0.482, 0.2801, 0.1382], ["Ti", "1a", 0.911, 0.5987, 0.2697], ["Ti", "1a", 0.9153, 0.5959, 0.7664], ["Ti", "1a", 0.9179, 0.1028, 0.774], ["Ti", "1a", 0.9216, 0.0996, 0.2678], ["O", "1a", 0.0156, 0.3893, 0.3458], ["O", "1a", 0.0254, 0.8812, 0.8465], ["O", "1a", 0.1057, 0.6492, 0.6449], ["O", "1a", 0.1174, 0.1462, 0.1417], ["O", "1a", 0.1652, 0.3014, 0.5352], ["O", "1a", 0.1823, 0.8084, 0.0395], ["O", "1a", 0.218, 0.5847, 0.8691], ["O", "1a", 0.2244, 0.0835, 0.3682], ["O", "1a", 0.2894, 0.246, 0.7664], ["O", "1a", 0.2906, 0.7438, 0.2628], ["O", "1a", 0.3626, 0.006, 0.5613], ["O", "1a", 0.3746, 0.5109, 0.0642], ["O", "1a", 0.3956, 0.6626, 0.477], ["O", "1a", 0.4086, 0.1676, 0.9814], ["O", "1a", 0.5405, 0.4318, 0.2763], ["O", "1a", 0.5635, 0.9524, 0.7847], ["O", "1a", 0.5844, 0.077, 0.1841], ["O", "1a", 0.607, 0.5942, 0.6935], ["O", "1a", 0.6665, 0.3852, 0.508], ["O", "1a", 0.6694, 0.878, 0.0082], ["O", "1a", 0.73, 0.5163, 0.9025], ["O", "1a", 0.7341, 0.0125, 0.4023], ["O", "1a", 0.7888, 0.8026, 0.2152], ["O", "1a", 0.8081, 0.3199, 0.7234], ["O", "1a", 0.8262, 0.4403, 0.1211], ["O", "1a", 0.848, 0.9603, 0.6203], ["O", "1a", 0.9877, 0.7378, 0.4309], ["O", "1a", 0.9971, 0.2342, 0.9312]], "relaxed_in": "r²SCAN+U (U = 1.4 eV on Ti)", "starting_structure": "a calculated one from the Alexandria database"}, "ground_state": {"method": "r²SCAN+U", "program": "our DFT code", "energy_above_hull_meV_per_atom": 4, "magnetic_order": "ferrimagnetic", "kind_of_order_is_decided_in_this_method": false}, "notes_on_the_results": {"notes": ["The remaining notes are on the crystal's structure and ground state.", "The crystal's relaxation began in space group P-1 with 44 atoms in the primitive cell, and didn't keep that symmetry.", "Learned potentials relaxed some other structures of this formula and put them higher, and DFT didn't calculate them, so one may still be lower.", "Against the structure on which the magnetic orders were first compared, the lowest one's relaxation shifts atoms by up to 0.10 Å.", "The electrons with a U may settle in several states, and this is the lowest that a search found in this cell."]}, "run_times": {"this_property": ["Our DFT code, r²SCAN+U single point with density of states (44 atoms, 90 k-points, 495-point k-mesh for the density of states, spin-polarised): 15 min on 16 vCPUs (AMD EPYC)."]}}